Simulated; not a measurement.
{"material": "amorphous C₄₂H₃₉Si₁₉ at 1.984 g/cm³", "nominal_atomic_percent": {"C": 42.0, "H": 39.0, "Si": 19.0}, "how_its_cells_were_made": "Learned potentials (NEPs) cooled 6 melts of about 138 atoms (starting temperature 3500 to 4000 K) at 7.7 to 8.8 K/ps, at the stated density. Of several coolings of each, the amorphous one of lowest energy was annealed by the learned potential PET-MAD. The amorphous ones were 6 from the NEP fitted to PBEsol. VASP, in r²SCAN+rVV10 without spin, then relaxed each glass's atoms at 0 K. Springs hindered gas molecules from forming while it was hot. The density is an input. So fast a quench leaves far more dangling bonds than a real film has, and the composition may really crystallise or unmix.", "remarks": ["Some of these results are doubtful; see the notes after them."], "cell": "Number 3 of 6. One cell's values scatter about the glass's.", "atoms_in_the_cell": {"C": 58, "H": 54, "Si": 27}, "structure": {"method": "A learned potential's quench, last relaxed in r²SCAN+rVV10 by our DFT code.", "cubic_cell_side_angstrom": 10.81, "positions_angstrom": {"C": [[3.58, 8.95, 9.18], [8.01, 7.94, 3.65], [5.3, 5.23, 0.97], [5.94, 3.59, 5.72], [3.57, 10.31, 8.42], [2.22, 0.22, 8.6], [2.51, 3.3, 3.01], [7.19, 0.86, 7.95], [9.62, 3.98, 7.56], [2.76, 9.09, 5.64], [7.44, 4.59, 9.84], [0.49, 5.27, 0.21], [9.35, 4.73, 6.26], [2.67, 10.32, 2.82], [9.59, 7.76, 6.35], [10.7, 9.5, 4.05], [7.91, 3.52, 4.18], [6.26, 5.56, 4.1], [4.88, 3.14, 8.53], [2.07, 4.43, 3.98], [5.51, 1.34, 1.62], [10.0, 3.07, 0.69], [8.2, 10.34, 5.93], [6.35, 7.74, 6.28], [3.65, 6.48, 5.8], [1.44, 4.86, 1.36], [2.45, 8.08, 8.61], [7.53, 3.02, 2.78], [9.47, 6.63, 9.26], [8.14, 7.19, 8.69], [7.29, 10.37, 1.89], [0.99, 6.41, 6.93], [4.64, 1.02, 4.37], [7.69, 5.07, 4.47], [3.18, 3.14, 6.01], [5.25, 4.45, 4.57], [5.06, 6.24, 8.54], [7.9, 8.69, 9.02], [9.96, 8.2, 1.39], [1.56, 3.34, 1.74], [1.04, 8.74, 8.76], [0.15, 2.79, 1.92], [2.05, 0.73, 10.03], [7.89, 5.26, 6.02], [5.73, 10.64, 1.77], [6.98, 2.67, 5.07], [10.52, 6.34, 3.8], [6.7, 8.66, 10.0], [6.55, 4.71, 6.64], [1.01, 10.17, 8.19], [5.71, 8.88, 7.16], [6.88, 7.78, 0.48], [2.06, 7.42, 2.99], [1.44, 1.08, 4.96], [8.58, 5.62, 1.53], [5.07, 0.78, 5.88], [4.9, 8.43, 3.61], [10.54, 4.04, 10.43]], "H": [[7.29, 3.58, 10.29], [7.31, 6.68, 9.16], [2.23, 1.11, 7.94], [9.1, 0.05, 6.34], [2.62, 7.63, 2.07], [4.69, 5.21, 0.06], [1.97, 10.73, 10.75], [9.09, 3.02, 7.51], [2.46, 5.17, 1.07], [3.4, 9.11, 10.25], [3.48, 3.6, 2.57], [0.09, 10.67, 8.53], [9.77, 2.11, 0.21], [6.19, 5.54, 3.01], [10.55, 3.24, 2.85], [4.04, 5.96, 8.84], [10.38, 10.29, 3.35], [1.29, 4.05, 4.65], [0.94, 10.13, 7.11], [2.91, 1.34, 10.33], [1.15, 1.35, 10.12], [6.47, 9.69, 10.31], [7.66, 0.02, 2.82], [9.59, 3.99, 5.5], [10.4, 9.02, 0.8], [2.41, 7.13, 9.17], [4.77, 5.86, 1.69], [6.12, 1.78, 0.81], [10.69, 3.72, 7.61], [5.13, 3.79, 3.67], [4.46, 1.56, 1.42], [5.18, 2.43, 9.3], [6.44, 1.22, 8.64], [8.8, 9.11, 9.5], [0.81, 8.78, 9.83], [8.96, 3.27, 4.34], [1.25, 1.22, 6.03], [0.16, 1.71, 2.11], [0.45, 3.49, 9.81], [7.76, 0.17, 1.1], [3.89, 3.5, 8.82], [1.46, 5.5, 7.33], [2.44, 0.53, 2.45], [2.36, 9.65, 2.02], [2.05, 2.79, 0.93], [4.34, 0.14, 8.88], [4.93, 8.08, 2.57], [5.33, 4.21, 1.37], [0.58, 1.48, 4.42], [1.1, 5.66, 10.19], [8.18, 1.18, 8.3], [5.9, 7.86, 0.98], [5.33, 10.1, 0.91], [2.25, 3.07, 6.58]], "Si": [[7.01, 5.85, 0.47], [3.47, 4.76, 5.16], [7.3, 9.83, 7.57], [6.99, 1.06, 6.04], [9.11, 8.97, 4.99], [2.46, 7.55, 6.77], [8.03, 8.6, 1.86], [0.2, 8.0, 3.01], [10.45, 6.22, 5.7], [9.24, 4.76, 9.21], [6.1, 4.62, 8.49], [1.64, 10.12, 4.48], [6.12, 2.04, 3.33], [4.53, 10.28, 3.23], [4.26, 10.01, 6.64], [4.72, 2.52, 6.72], [8.53, 3.79, 1.56], [8.74, 6.19, 3.35], [5.29, 6.27, 6.67], [7.98, 7.0, 6.8], [9.88, 6.58, 0.4], [6.34, 7.54, 4.41], [5.25, 8.11, 8.85], [10.64, 7.47, 7.96], [1.29, 5.73, 3.01], [3.36, 7.79, 4.4], [2.98, 2.02, 4.44]]}}, "density": {"method": "It's an input.", "g_per_cm3": 1.98}, "pressure": {"method": "The static pressure at that density, in r²SCAN+rVV10 by our DFT code.", "known_error": "It was within 1.5 GPa of VASP's in 19 films. It depends on the quench, and isn't a prediction of a deposited film's stress.", "gpa": -1.3}, "thermal_conductivity": {"method": "Calculated by the harmonic theory of Allen and Feldman, in r²SCAN+rVV10 without spin, by our plane-wave PAW DFT code. That relaxed the cell's atoms again at its volume, to 0.003 eV/Å, and found its force constants by perturbation theory, at 500 eV and the k-point (¼, ¼, ¼). They were interpolated to 4×4×4 wavevectors, with the long-ranged forces of the Born charges. A mode's diffusivity sums its couplings to the others by the heat flux, and we gave that sum's delta function a Gaussian's standard deviation of 1.9 meV, which is four spacings of the lower half of the modes. The modes have Bose–Einstein statistics, and the structure is frozen at every temperature. Anharmonicity, the long free paths of sound waves, any electrons' heat and a film's interfaces are left out.", "known_error": "It failed its check, and can read far too low. For 17 films of silicon nitride, silicon and carbon at room temperature, it gave a median 0.7 of the measured value, and 0.4 to 1.0 for eight in ten. It told them apart no better than one constant does. Hydrogenated silicon came out at a third of the measured value, and a bulk diamond-like carbon at under a tenth. Three carbon films read 0.8 to 1.5 at room temperature, and 0.4 to 0.9 at 100 K.", "cautions": ["Some of these results are doubtful; see the notes after them."], "at_300_k_w_per_m_k": 0.696, "along_x_y_and_z_at_300_k_w_per_m_k": [0.786, 0.674, 0.628], "by_temperature_w_per_m_k": {"100 K": 0.29, "150 K": 0.441, "200 K": 0.553, "250 K": 0.635, "300 K": 0.696, "400 K": 0.775, "500 K": 0.822, "600 K": 0.851}, "notes_on_the_results": {"cautions": ["In this cell, halving or doubling the Gaussian changes the value at 100 K by 14%."]}}, "dielectric_response": {"method": "Perturbation theory in r²SCAN+rVV10 by our DFT code, on a shifted 2×2×2 mesh, with the ions' part from the harmonic modes at Γ. One soft mode can dominate that part in a cell.", "known_error": "These weren't checked against measurements, and defect levels in a quenched cell's gap can inflate them. In 16 cells the electronic constant was a median 7% above that of a method in VASP, and the static one 11%.", "electronic_dielectric_constant": 4.45, "static_dielectric_constant": 5.73, "mean_born_charges_e": {"C": -1.03, "H": -0.05, "Si": 2.31}}, "notes_on_the_results": {"remarks": ["The cells together hold free molecules, which a real film might lose: 1 CH4."]}, "run_times": ["r²SCAN+rVV10 relaxation, perturbation theory with a field and Allen–Feldman sums in our DFT code (139 atoms): 773 s on 16 vCPUs (AMD EPYC)."]}